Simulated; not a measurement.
{"formula": "RbAgZrSe3", "space_group": "P2_1/m", "property": "electric field gradients and quadrupole couplings", "method": {"name": "r²SCAN+rVV10", "program": "dft", "known_error": "In our tests on 74 crystals, 83 quadrupole couplings of various elements lay typically 10% from the measured ones, and within 25% four times in five, though small ones can be far off."}, "notes": ["The gradients are for atoms at rest. Vzz is the tensor's principal value of largest size. A coupling is the size of eQVzz/h, for the isotope's tabulated quadrupole moment Q (Stone, IAEA, INDC(NDS)-0833, 2021). A site's number counts its element's sites in the structure's order.", "The remaining notes are on the crystal's structure and ground state.", "r²SCAN+rVV10 puts Cu's and Ag's filled d levels too high, so such a compound's gap is typically 0.6 to 1.1 eV too narrow, and can close."], "caution": "Some of these results are doubtful; see the notes after them.", "structure": {"cell": {"a": 8.643, "b": 3.993, "c": 9.975, "beta": 110.81}, "sites": [["Rb", "2e", 0.2419, 0.25, 0.2737], ["Ag", "2e", 0.0736, 0.25, 0.6037], ["Zr", "2e", 0.6895, 0.25, 0.1585], ["Se", "2e", 0.112, 0.25, 0.8747], ["Se", "2e", 0.5367, 0.25, 0.8646], ["Se", "2e", 0.7386, 0.25, 0.4354]], "relaxed_in": "r²SCAN+rVV10", "starting_structure": "a calculated one, made by putting other elements into a structure from the Materials Project or the Crystallography Open Database and relaxing it with the learned potential PET-OMat"}, "values": {"sites": {"Rb": {"Vzz_1e21_V_per_m2": -2.43, "asymmetry": 0.59, "Vzz_axis": "at 37° to its shortest bond (to Se)", "isotope": "87Rb", "quadrupole_coupling_size_MHz": 7.85, "highest_NQR_line_MHz": 4.15}, "Ag": {"Vzz_1e21_V_per_m2": 0.89, "asymmetry": 0.9}, "Zr": {"Vzz_1e21_V_per_m2": -4.78, "asymmetry": 0.5, "isotope": "91Zr", "quadrupole_coupling_size_MHz": 20.3, "highest_NQR_line_MHz": 5.84}, "Se1": {"Vzz_1e21_V_per_m2": 10.5, "asymmetry": 0.48}, "Se2": {"Vzz_1e21_V_per_m2": -4.0, "asymmetry": 0.72}, "Se3": {"Vzz_1e21_V_per_m2": 14.6, "asymmetry": 0.47}}}, "ground_state": {"method": "r²SCAN+rVV10", "program": "dft", "energy_above_hull_meV_per_atom": 0, "magnetic_order": "none"}, "notes_on_the_results": {"notes": ["Where the asymmetry is near 1, Vzz's sign and axis say little."]}, "run_times": {"this_property": ["r²SCAN+rVV10 single point with electric field gradients (12 atoms, 120 k-points): 8 s on 16 vCPUs (AMD EPYC)."]}}